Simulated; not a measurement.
{"formula": "Zn3AsAt3", "space_group": "Pm", "property": "spin–orbit splittings at the band edges", "method": {"name": "r²SCAN with spin–orbit coupling", "program": "dft", "known_error": "In our tests on 11 semiconductors with no atom heavier than tellurium, r²SCAN's split-off energies were typically 5% under the measured ones (in Carrier and Wei, arXiv:cond-mat/0403409), while its gaps are usually too narrow, and its spin splittings have had only one test against measurement (Sakano et al., arXiv:1205.3005)."}, "notes": ["The bands, and so the gap, were made self-consistent with spin–orbit coupling, with no atom moved.", "Coordinates of k are in the reciprocal axes of the conventional cell.", "The remaining notes are on the crystal's structure and ground state.", "Nearly all the compounds of At from which the hull is built are copies of like elements' compounds, so a missing competing phase is likelier than usual.", "Spin–orbit coupling, left out unless a result names it, is strong in At. In our r²SCAN tests it raised four astatides' formation energies by 0.2 eV per At atom, lowered KAtF₄'s by as much, and narrowed the astatides' gaps by up to 0.9 eV.", "The gap in r²SCAN+rVV10 is typically 20 to 30% too narrow, by our tests.", "With spin–orbit coupling a gap in r²SCAN+rVV10 is usually too narrow, so it needn't be nearer the real one than the gap without."], "caution": "Some of these results are doubtful; see the notes after them.", "structure": {"cell": {"a": 7.074, "b": 4.249, "c": 7.482, "beta": 90.11}, "sites": [["Zn", "1a", 0, 0, 0], ["Zn", "1a", 0.4607, 0, 0.7364], ["Zn", "1b", 0.028, 0.5, 0.592], ["As", "1a", 0.1253, 0, 0.7059], ["At", "1a", 0.6232, 0, 0.0628], ["At", "1b", 0.1363, 0.5, 0.2134], ["At", "1b", 0.626, 0.5, 0.5426]], "relaxed_in": "r²SCAN+rVV10", "starting_structure": "a guess, made by putting other elements into another crystal's structure, with its cell estimated from like compounds, by learned potentials and a fit to DFT's volumes"}, "values": {"r²SCAN_gap_without_the_coupling_eV": 1.47, "r²SCAN_gap_with_the_coupling_eV": 0.84, "valence_top_at": "near k = (0, 0.01, 0)", "conduction_bottom_at": "near k = (0, 0.01, 0)", "valence_spin_splitting_meV": 7, "valence_spin_splitting_coefficient_α_eV_Å": 0.47, "conduction_spin_splitting_meV": 22, "conduction_spin_splitting_coefficient_α_eV_Å": 0.95}, "ground_state": {"method": "r²SCAN+rVV10", "program": "dft", "energy_above_hull_meV_per_atom": 0, "magnetic_order": "none"}, "notes_on_the_results": {"notes": ["Without the coupling, the valence edge at Γ has three levels within 246 meV. With it, the second pair of levels there lies 130 meV lower than the first, and the third 780 meV lower. The closest fit to one threefold level has a split-off energy of 685 meV. That doesn't count as a value, since without the coupling another level lies only 102 meV beyond them, and may be among those pairs.", "Without the coupling, the conduction edge isn't a threefold level that lies clear of the other bands, so it gets no split-off energy.", "Spins at the valence edge: the band's two branches lie 7.2 meV apart. The edge lies 0.008 Å⁻¹ from Γ, where time reversal makes them meet, and 1.7 meV higher than the band there. Near Γ they part by 2αk, with a linear coefficient α of 0.47 eV Å along [0 1 0], 0.23 roughly along [1 0 −2], and next to nothing at right angles to both. The spins keep mostly to one axis, roughly along [1 0 0]. Their component along it makes up 98% of their squared length, with each direction of k weighted by its splitting squared. But the spin–orbit field that splits the branches keeps less to one axis than the spins do, since they follow it more fully along some axes than along others. The field's share, which is the largest α² over the sum of α² along α's three principal axes, is 80%, and counts as the overall share. Rashba's pattern makes up 54% of the spins' squared length, with the same weights.", "Spins at the conduction edge: the band's two branches lie 22 meV apart. The edge lies 0.012 Å⁻¹ from Γ, where time reversal makes them meet, and 5.2 meV lower than the band there. Near Γ they part by 2αk, with a linear coefficient α of 0.95 eV Å roughly across [1 0 0] and next to nothing along it. The spins circle round the point at right angles to k, in Rashba's pattern. Their component along any one axis makes up at most 50% of their squared length, with each direction of k weighted by its splitting squared. Rashba's pattern makes up 100% of the spins' squared length, with the same weights."]}, "run_times": {"this_property": ["r²SCAN single point, 2 runs (7 atoms): 20 s (48 k-points) and 51 s (168 k-points) on 4 vCPUs (Intel Xeon).", "r²SCAN single point with band energies, 2 runs (7 atoms, 48 k-points): 27 s (bands at 17 k-points) and 67 s (bands at 94 k-points) on 4 vCPUs (Intel Xeon).", "r²SCAN+SOC single point with band energies (7 atoms, 48 k-points, with a search for the band edges over many further k-points): 4.6 min on 16 vCPUs (Intel Xeon).", "Together these used 85 vCPU-minutes."]}}